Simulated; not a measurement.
{"formula": "TiCuSn", "space_group": "P6_3mc", "property": "vacancy", "of": {"defect": "Ti vacancy", "charge": 0}, "method": {"name": "r²SCAN supercell, relaxed in a fixed cell", "program": "dft", "known_error": "In 25 pure metals the vacancy's energy was 0.3 eV from the measured one on average and up to 1.1 eV off; no alloy or metallic compound was checked, and of magnetic compounds only two oxides, whose O vacancies were 0.3 and 0.9 eV too high."}, "notes": ["The values leave out spin–orbit coupling."], "caution": "The crystal's structure or ground state is in some doubt; see the notes after the results.", "structure": {"cell": {"a": 4.367, "c": 6.098}, "sites": [["Ti", "2a", 0, 0, 0], ["Cu", "2b", "1/3", "2/3", 0.2008], ["Sn", "2b", "1/3", "2/3", 0.7568]], "relaxed_in": "r²SCAN", "starting_structure": "a calculated one from the Materials Project"}, "values": {"formation_energy_with_its_atom_put_in_its_element_eV": null, "element_as": null, "change_of_net_moment_muB": null}, "ground_state": {"method": "r²SCAN", "program": "dft", "energy_above_hull_meV_per_atom": 8, "magnetic_order": "antiferromagnetic", "kind_of_order_is_decided_in_this_method": false}, "notes_on_the_results": {"notes": ["Its energy isn't settled. It changes the moments of atoms over 5.2 Å away by up to 0.4 μB, so the supercell has left the crystal's magnetic state. In a supercell of 48 atoms that repeats every 9.7 Å, the calculation gave 0.99 eV for the vacancy, against ω-Ti (space group P6/mmm, lower in r²SCAN than its usual form). A lone vacancy's energy in this crystal may be very different, so nothing here counts as a value. A learned potential (PET-OMat) gave DFT its first guess.", "The remaining notes are on the crystal's structure and ground state.", "The magnetic order is undecided, since the lowest states are too close to rank with confidence. Only some starts reach its moments, and DFT often gives such a metal moments that the real one lacks, so this one's may not be real."]}, "run_times": {"this_property": ["The learned potential PET-OMat, relaxations of a supercell with a vacancy (47 atoms, 1 defect position): 22 s on 16 vCPUs (AMD EPYC).", "r²SCAN relaxation in a fixed cell, 3 runs (3×3×3 k-mesh, spin-polarised): from 2.5 min (48 atoms, 4 steps) to 5.9 min (47 atoms, 5 steps) on 16 vCPUs, summing to 13 min.", "r²SCAN single point, 3 runs: from 33 s (47 atoms, 3×3×3 k-mesh) to 1.9 min (47 atoms, 192 k-points) on 16 vCPUs, summing to 3.5 min.", "r²SCAN single point (12 atoms, 108 k-points, spin-polarised): 63 s on 4 vCPUs (Intel Xeon).", "Together these used 4.4 vCPU-hours.", "Its runs, timed or not, include those on the perfect crystal, but not any shared ones behind its element's energy."]}}